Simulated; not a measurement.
{"formula": "NbPdCu", "space_group": "I4mm", "property": "optical response and colour of a metal", "method": {"name": "r²SCAN", "program": "dft", "known_error": "In our tests on 21 metals, its reflectance near 633 nm missed the measured one by 4 percentage points in the median, but by 19 to 28 in copper, TiN and AuAl₂, and in an earlier test by 38 in VN."}, "notes": ["The spectrum is that of independent particles, without local fields or spin–orbit coupling. The free electrons' damping isn't calculated, but taken as 0.1 eV. The transitions between bands are smeared by 0.1 eV, and their lifetimes, which would smooth peaks and dips, are left out.", "A reflectance is a flat surface's at normal incidence, and the colour is that of its mirror reflection in daylight. They and ε are means over polarisations. The film is free-standing and has that mean ε, and the sunlight is AM1.5G. The sphere is far smaller than the wavelength, and a value for a range is a mean over photon energy.", "r²SCAN puts the filled d bands of Cu too high, so any transitions from them begin too low, in a true metal by some tenths of an eV.", "The lowest plasmon is taken as the first energy at which ε₁ rises through zero with an ε₂ under 2, or under 5 if that zero is sharp. The strongest peak of energy loss can lie far higher. Over 8 eV ε₁ often grazes zero, so the plasmon can be many eV wide, and another zero could have counted. Its energy hasn't been tested against measurement."], "structure": {"cell": {"a": 2.78, "c": 11.415}, "sites": [["Nb", "2a", 0, 0, 0], ["Pd", "2a", 0, 0, 0.3212], ["Cu", "2a", 0, 0, 0.6678]], "relaxed_in": "r²SCAN", "starting_structure": "a calculated one from the Alexandria database"}, "values": {"unscreened_plasma_energy_of_free_electrons_eV": 5.95, "least_unscreened_plasma_energy_over_polarisations_eV": 5.18, "polarisation_of_plasmon_and_onset": "across c", "lowest_plasmon_eV": 12.19, "interband_onset_eV": null, "reflectance_percent": {"450 nm": 52, "550 nm": 60, "633 nm": 68, "650 nm": 68}, "permittivity_at_633_nm": {"ε1": -13, "ε2": 21}, "interband_ε2": {"0.5 eV": 108, "0.75 eV": 68, "1 eV": 49, "1.25 eV": 37, "1.5 eV": 30, "2 eV": 19, "3 eV": 13, "5 eV": 8.0}, "plasmonic_quality_−ε1/ε2_at_633_nm": 0.63, "colour_CIELAB": {"L*": 83, "a*": 2, "b*": 8, "C*": 9}, "sunlight_absorbed_by_an_opaque_piece_percent": 32, "daylight_through_a_10_nm_film_percent": 24, "width_of_hyperbolic_range_eV": 0.0, "absorption_of_a_small_sphere_in_water_um2_per_um3": {"400 to 700 nm": 16, "700 to 1350 nm": 3.5}, "mean_interband_ε2_from_800_to_2500_nm": 54}, "ground_state": {"method": "r²SCAN", "program": "dft", "energy_above_hull_meV_per_atom": 94, "magnetic_order": "none"}, "notes_on_the_results": {"notes": ["The free electrons' plasma energy is 5.95 eV (6.3 across c and 5.2 along c). The plasmon is given for light polarised across c, where the crystal conducts best. With the transitions between bands, the lowest plasmon lies at 12.19 eV, where that polarisation's ε₁ rises through zero and ε₂, with the free electrons' part, is 1.8.", "Up to 8 eV, the mean ε₂ of the transitions between bands has local peaks of 112 at 0.4 eV and 17 at 3.6 eV. For light polarised across c, the ε₂ of the transitions between bands is already over 1 at 0.3 eV, the lowest energy that is looked at, so no onset is given. A clear window, in which it stays under 1 just above the plasmon, is looked for only where the plasmon lies under 5 eV.", "At 633 nm, depending on the polarisation, it reflects 70% across c and 64% along c, a contrast of 6 points.", "The absorption of a small sphere of it in water has no strong, clear peak between 0.5 and 5 eV, but rises to 67 μm² per μm³ by 5 eV. The sphere's plasmon needs ε₁ near −3.5 and a small ε₂.", "From 2.59 eV to 3.64 eV, ε₁ is negative for one polarisation and positive for another, and that is the widest of several such stretches. But to count as hyperbolic it has to be larger in size than ε₂ in both, and no such range is 0.05 eV wide. Within that stretch it comes nearest at 2.91 eV, where ε is −3.4 + 13i across c and 3.3 + 13i along c."]}, "run_times": {"this_property": ["r²SCAN single point with independent-particle optics (3 atoms, 1,600 k-points, 51 bands, k·p interpolation between the k-points): 73 s on 4 vCPUs (Intel Xeon)."]}}